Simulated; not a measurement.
{"formula": "RbCdB3O6", "space_group": "C2/c", "property": "Bader charges", "method": {"name": "r²SCAN, with Bader's analysis of the density", "program": "our DFT code", "known_error": "In our tests on over 100 crystals, our DFT code's and VASP's mean charges of an element differed by 0.01 e in the median, and by about 0.3 e at most, in perchlorates, where our DFT code's match a calculation with all the electrons."}, "notes": ["Sites are numbered by element in the order of the structure's list, and are given only where an element's atoms differ by 0.05 e or more.", "A Bader charge is not an oxidation state: in a salt it's usually smaller, and in an alloy it also counts how the atoms share the space.", "Our own script averages the atoms' charges, and gives any maximum of the density on a bond between two like atoms of a non-metal or metalloid to those atoms.", "The remaining notes are on the crystal's structure and ground state.", "The gap in r²SCAN is typically 20 to 30% too narrow, by our tests."], "values": {"mean_charges_e": {"Rb": 0.89, "Cd": 1.39, "B": 2.41, "O": -1.59}, "charges_of_unlike_sites_e": {"O1": -1.65, "O2": -1.65, "O3": -1.52, "O4": -1.51, "O5": -1.65, "O6": -1.53}, "mean_basin_volumes_Å3": {"Rb": 25.4, "Cd": 16.8, "B": 1.6, "O": 17.1}}, "structure": {"cell": {"a": 7.409, "b": 13.36, "c": 12.627, "beta": 106.34}, "sites": [["Rb", "8f", 0.1884, 0.0059, 0.3702], ["Cd", "8f", 0.1697, 0.3231, 0.8775], ["B", "8f", 0.0091, 0.3224, 0.4111], ["B", "8f", 0.2342, 0.442, 0.3726], ["B", "8f", 0.2354, 0.2374, 0.6592], ["O", "8f", 0.0774, 0.4198, 0.4099], ["O", "8f", 0.1068, 0.2451, 0.3781], ["O", "8f", 0.1425, 0.3136, 0.6877], ["O", "8f", 0.1469, 0.3067, 0.0584], ["O", "8f", 0.1801, 0.1382, 0.6659], ["O", "8f", 0.1964, 0.0331, 0.1249]], "relaxed_in": "r²SCAN", "starting_structure": "a calculated one from the Materials Project"}, "ground_state": {"method": "r²SCAN", "program": "our DFT code", "energy_above_hull_meV_per_atom": 11, "magnetic_order": "none"}, "run_times": {"this_property": ["Our DFT code, r²SCAN single point with Bader charges (44 atoms, 75 k-points): 27 s on 16 vCPUs (AMD EPYC)."]}}